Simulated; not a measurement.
{"formula": "Zr3Ti2Ga3", "space_group": "P6_3/mcm", "property": "surface energy and work function", "of": {"face": "(1 0 -1 1)", "termination": "half a plane of Zr, with TiGa at 0.70 Å, ZrGa at 1.10 Å, TiGa at 1.49 Å and 2 Zr at 2.17 Å beneath it as cut"}, "method": {"name": "r²SCAN on a slab", "program": "dft", "known_error": "In our r²SCAN tests on four faces of Fe and Ni, work functions were 0.25 to 1.0 eV too low, and Fe's mean surface energy matched measurement; other magnets' are untested."}, "notes": ["The slab was started in the crystal's magnetic order, and no other was tried at the face.", "The surface stress is rough: in our test on one face of a metal, it went from 0.8 to 1.9 N/m with the mesh and the thickness.", "The moments are sizes, for each element's outermost atoms, however deep those lie. Each is within a sphere whose radius is about 0.4 of its atom's shortest bond, so a change in that bond at the face changes the value by that alone.", "The cut leaves half of one plane on each side, and a face that ends in a whole plane can have very different values.", "The cut breaks 14.3 Zr–Ga (2.77 to 3.01 Å), 14.3 Zr–Zr (3.36 Å), 8.6 Ti–Ga (2.78 Å), 8.6 Zr–Ti (3.35 Å), 4.3 Ga–Ga (3.17 Å) and 2.9 Ti–Ti (2.75 Å) bonds per nm², for the two new faces together.", "The slab is bare and stoichiometric. A learned potential (PET-OMat) chose its cut and starting positions, from which r²SCAN relaxed it. A reconstruction may have been missed, and no other thickness was tried.", "The remaining notes are on the crystal's structure and ground state.", "r²SCAN can give a metal moments that are too large, or that the real one lacks, and can choose the wrong order."], "caution": "The crystal's structure or ground state is in some doubt; see the notes after the results.", "values": {"surface_energy_J_per_m2": 1.96, "work_function_eV": 3.59, "tensile_surface_stress_averaged_over_directions_N_per_m": 1.0, "outer_atoms_move_out_from_slab_middle_A": {"Zr": -0.34}, "moment_within_spheres_of_topmost_atoms_μB": {"Ti": 1.17}, "their_moment_within_spheres_in_the_crystal_μB": {"Ti": 0.59}}, "structure": {"cell": {"a": 7.928, "c": 5.491}, "sites": [["Zr", "6g", 0.2443, 0, 0.25], ["Ti", "4d", "1/3", "2/3", 0], ["Ga", "6g", 0.5999, 0, 0.25]], "relaxed_in": "r²SCAN", "starting_structure": "a measured one from the Crystallography Open Database", "slab": {"atoms": 48, "thickness_A": 12.9, "surface_cell": {"a": 7.93, "b": 9.64, "gamma": 65.7}}}, "ground_state": {"method": "r²SCAN", "program": "dft", "energy_above_hull_meV_per_atom": 0, "magnetic_order": "ferromagnetic", "kind_of_order_is_decided_in_this_method": false}, "notes_on_the_results": {"notes": ["Another cut of this face gives 2.02 J/m², as the mean of its two sides.", "The remaining notes are on the crystal's structure and ground state.", "The magnetic order is undecided, since the lowest states are too close to rank with confidence."]}, "run_times": {"this_property": ["The learned potential PET-OMat, first guess at the structure, which DFT may not use (16 atoms): 9 s on 4 vCPUs (Intel Xeon).", "The learned potential PET-OMat, screening and relaxations of candidate slabs, 3 runs (at most 96 atoms): from 72 s (1 face) to 2.8 min (11 faces) on 16 vCPUs (AMD EPYC), summing to 5.2 min.", "r²SCAN relaxation in a fixed cell, 5 runs (spin-polarised, cell with vacuum): from 71 s (32 atoms, 25 k-points, 5 steps) to 11 min (48 atoms, 20 k-points, 7 steps) on 16 vCPUs (AMD EPYC), summing to 19 min.", "r²SCAN single point, 9 runs (spin-polarised): from 27 s (16 atoms, 588 k-points) to 9.7 min (48 atoms, 42 k-points, cell with vacuum) on 16 vCPUs (AMD EPYC), summing to 26 min.", "Together these used 13 vCPU-hours.", "These runs were for 5 cuts of its faces together."]}}